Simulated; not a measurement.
{"formula": "Y2FeIrO7", "space_group": "Imma", "property": "Bader charges", "method": {"name": "r²SCAN+U (U = 2.5 eV on Fe), with Bader's analysis of the density", "program": "our DFT code", "known_error": "In our tests on over 100 crystals, our DFT code's and VASP's mean charges of an element differed by 0.01 e in the median, and by about 0.3 e at most, in perchlorates, where our DFT code's match a calculation with all the electrons."}, "notes": ["Sites are numbered by element in the order of the structure's list, and are given only where an element's atoms differ by 0.05 e or more.", "A Bader charge is not an oxidation state: in a salt it's usually smaller, and in an alloy it also counts how the atoms share the space.", "Our own script averages the atoms' charges, and gives any maximum of the density on a bond between two like atoms of a non-metal or metalloid to those atoms.", "Electrons between the atoms, as in an electride, count as an atom's unless the density has a maximum there.", "The values leave out spin–orbit coupling.", "The remaining notes are on the crystal's structure and ground state.", "The magnetic orders were compared without spin–orbit coupling, which is strong on Ir, and can change which is lowest.", "r²SCAN+U can choose the wrong magnetic order, or give one to a crystal that really has none."], "caution": "The crystal's structure or ground state is in some doubt; see the notes after the results.", "values": {"mean_charges_e": {"Y": 2.26, "Fe": 1.96, "Ir": 2.06, "O": -1.22}, "charges_of_unlike_sites_e": {"O1": -1.45, "O2": -1.09, "O3": -1.31, "O4": -1.18}, "mean_basin_volumes_Å3": {"Y": 12.1, "Fe": 7.7, "Ir": 11.7, "O": 12.4}}, "structure": {"cell": {"a": 7.151, "b": 7.187, "c": 10.158}, "sites": [["Y", "4a", 0, 0, 0], ["Y", "4c", 0.25, 0.25, 0.25], ["Fe", "4d", 0.25, 0.25, 0.75], ["Ir", "4b", 0, 0, 0.5], ["O", "4e", 0, 0.25, 0.126], ["O", "4e", 0, 0.25, 0.4158], ["O", "4e", 0, 0.25, 0.8377], ["O", "16j", 0.2041, 0.0351, 0.625]], "relaxed_in": "r²SCAN+U (U = 2.5 eV on Fe)", "starting_structure": "a guess, made by putting other elements into another crystal's structure, and relaxing or resizing it with learned potentials"}, "ground_state": {"method": "r²SCAN+U", "program": "our DFT code", "energy_above_hull_meV_per_atom": 0, "magnetic_order": "ferrimagnetic", "kind_of_order_is_decided_in_this_method": false}, "notes_on_the_results": {"notes": ["The remaining notes are on the crystal's structure and ground state.", "The magnetic order is undecided, since the lowest states are too close to rank with confidence.", "The crystal comes out as a metal with its U, which suits insulators: a U favours moments, and an order of charges or orbitals that would open a gap can be missed.", "Spin–orbit coupling takes the ground state's density of states at the Fermi level from 0.09 to 0.26 per eV per atom."]}, "run_times": {"this_property": ["Our DFT code, r²SCAN+U single point with Bader charges (22 atoms, 384 k-points, spin-polarised): 99 s on 16 vCPUs (AMD EPYC)."]}}